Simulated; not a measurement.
{"formula": "Sc2CrPd9", "space_group": "P4/mmm", "property": "altermagnetism and spin splitting", "method": {"name": "r²SCAN", "program": "dft", "known_error": "Its classing of a given order agreed with a second analysis for all 137 antiferromagnets in our tests, so it is as sure as the calculated order and structure."}, "notes": ["In the calculated order, spins are opposed in all of the Cr–Cr pairs at 3.95 Å and in none at 5.58 Å. The real crystal's pattern can be another.", "The remaining notes are on the crystal's structure and ground state.", "r²SCAN puts the magnetic metals Cr, Fe and Co too low in energy beside many of their compounds, so one that has been made can seem unstable, most of all where that element is among its competing phases.", "r²SCAN can give a metal moments that are too large, or that the real one lacks, and can choose the wrong order."], "structure": {"cell": {"a": 3.946, "c": 11.874}, "sites": [["Sc", "2g", 0, 0, 0.3317], ["Cr", "1a", 0, 0, 0], ["Pd", "1c", 0.5, 0.5, 0], ["Pd", "2e", 0, 0.5, 0.5], ["Pd", "2h", 0.5, 0.5, 0.3314], ["Pd", "4i", 0, 0.5, 0.1629]], "relaxed_in": "r²SCAN", "starting_structure": "a calculated one from the Alexandria database"}, "values": {"is_altermagnet": false, "largest_spin_moment_within_a_sphere_μB": 3.46}, "ground_state": {"method": "r²SCAN", "program": "dft", "energy_above_hull_meV_per_atom": 9, "magnetic_order": "antiferromagnetic"}, "notes_on_the_results": {"notes": ["It isn't an altermagnet, since a translation takes one spin's atoms to the other's, which makes the two spins' bands the same at every k-point. None of the orders that were searched is one."]}}